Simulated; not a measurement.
{"formula": "CaLaNi4Sn2", "space_group": "P-6m2", "property": "plasma frequency and Fermi velocity", "method": {"name": "r²SCAN", "program": "The DFT code and BoltzTraP2 26.3.1", "known_error": "In our tests on 28 metals, its plasma frequencies missed the measured ones by 13% in the median and were mostly too high, most of all in the magnets Fe and FeSn, at 1.7 and 2.6 times the measured."}, "notes": ["BoltzTraP2 interpolated the bands from 288 irreducible k-points. The sums over the Fermi surface are at 300 K, without spin–orbit coupling. The plasma frequency is Drude's, unscreened. All electrons are taken to have one mean free path λ, which isn't calculated. Correlations that make electrons heavier are left out."], "values": {"plasma_frequency_eV": 4.85, "rms_fermi_velocity_1e5_m_per_s": 5.5, "resistivity_times_mean_free_path_1e-16_ohm_m2": 12.3, "lowest_plasma_frequency_eV": 2.74, "highest_plasma_frequency_eV": 5.61, "resistivity_times_mean_free_path_along_best_axis_1e-16_ohm_m2": 9.61, "resistivity_times_mean_free_path_along_worst_axis_1e-16_ohm_m2": 28.2}, "structure": {"cell": {"a": 4.353, "c": 9.687}, "sites": [["Ca", "1a", 0, 0, 0], ["La", "1d", "1/3", "2/3", 0.5], ["Ni", "2g", 0, 0, 0.2938], ["Ni", "2h", "1/3", "2/3", 0.2112], ["Sn", "2i", "2/3", "1/3", 0.2414]], "relaxed_in": "r²SCAN", "starting_structure": "a calculated one from the Open Quantum Materials Database"}, "ground_state": {"method": "r²SCAN", "program": "dft", "energy_above_hull_meV_per_atom": 62, "magnetic_order": "none"}, "notes_on_the_results": {"notes": ["The plasma frequency is 5.61 eV in the ab plane and 2.74 along c, with a root mean square of 4.85. On their own k-mesh, these sums have 0.59 states per eV and atom at the Fermi level.", "The resistivity times λ is 9.61 × 10⁻¹⁶ Ω m² in the ab plane and 28.2 along c, with a harmonic mean of 12.3."]}, "run_times": {"this_property": ["r²SCAN single point with band energies, 2 runs (8 atoms, 324 k-points): 23 s (bands at 48 k-points) and 35 s (bands at 108 k-points) on 4 vCPUs (AMD EPYC).", "r²SCAN single point with band energies, 3 runs (8 atoms, 324 k-points): from 16 s (bands at 288 k-points) to 28 s (bands at 320 k-points) on 16 vCPUs (AMD EPYC), summing to 71 s.", "BoltzTraP2, band interpolation and Boltzmann transport, 3 runs (8 atoms, 6 bands): from 5 s (48 irreducible k-points) to 6 s (288 irreducible k-points) on 4 vCPUs (AMD EPYC), summing to 16 s.", "Together these used 24 vCPU-minutes."]}}